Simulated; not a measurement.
{"formula": "Sr6Ca2MnFe7O24", "space_group": "Cmm2", "property": "magnetic ground state among collinear orders", "method": {"name": "r²SCAN+U (U = 1.7 eV on Mn and 2.5 eV on Fe)", "program": "dft", "known_error": "On oxides and halides with a U in our tests, it told rightly whether a magnet has a net moment or is an antiferromagnet in 158 of 184, missed measured ordered moments by 0.3 μB on average, and gave an order to 10 of 11 that really have none. Its competing phases and elements may have used any of our builds. Put on one zero, their energies agreed within 0.13 meV per atom in nine of ten, but about one magnetic run in fifty ended in another state."}, "notes": ["The moments are spins alone, and a site's is that within a sphere whose radius is about 0.4 of its atom's shortest bond.", "A label such as Fe1 counts that element's sites, in the structure's order.", "The polarisation is averaged over about 0.1 eV."], "caution": "Some of these results are doubtful; see the notes after them.", "structure": {"cell": {"a": 10.83, "b": 10.828, "c": 7.656}, "sites": [["Sr", "4d", 0.2493, 0, 0.0003], ["Sr", "4d", 0.2495, 0, 0.4991], ["Sr", "4e", 0, 0.2495, 0], ["Ca", "4e", 0, 0.2474, 0.4975], ["Mn", "2a", 0, 0, 0.251], ["Fe", "2a", 0, 0, 0.7482], ["Fe", "2b", 0, 0.5, 0.2514], ["Fe", "2b", 0, 0.5, 0.7479], ["Fe", "4c", 0.25, 0.25, 0.251], ["Fe", "4c", 0.25, 0.25, 0.7479], ["O", "2a", 0, 0, 0.0007], ["O", "2a", 0, 0, 0.4988], ["O", "2b", 0, 0.5, 0.0004], ["O", "2b", 0, 0.5, 0.4991], ["O", "4c", 0.25, 0.25, 0.502], ["O", "4c", 0.25, 0.25, 0.9972], ["O", "8f", 0.1235, 0.1256, 0.2535], ["O", "8f", 0.1233, 0.3751, 0.2529], ["O", "8f", 0.125, 0.127, 0.7463], ["O", "8f", 0.1244, 0.3739, 0.7466]], "relaxed_in": "r²SCAN+U (U = 1.7 eV on Mn and 2.5 eV on Fe)", "starting_structure": "a calculated one from the Materials Project"}, "values": {"magnetic_order": "ferromagnetic", "kind_of_order_is_decided_in_this_method": true, "net_moment_μB_per_formula_unit": 31.0, "magnetisation_T": 0.8, "site_moments_μB": {"Mn": 2.83, "Fe1": 3.54, "Fe2": 3.36, "Fe3": 3.48, "Fe4": 3.56, "Fe5": 3.34, "O1": 0.04, "O2": 0.03, "O3": 0.05, "O4": 0.05, "O5": 0.05, "O6": 0.06, "O7": 0.03, "O8": 0.05, "O9": 0.05, "O10": 0.05}, "spin_polarisation_at_fermi_level_percent": 78, "whole_band_gap_of_the_insulating_spin_eV": 1.0, "list_of_orders": [{"order": "parallel spins", "energy_meV_per_magnetic_atom": 0}, {"order": "Fe opposed to Mn (spins opposed in none of the Fe2–Fe3 pairs at 3.80 Å, none of the Fe4–Fe5 pairs at 3.80 Å, all of the Fe1–Mn pairs at 3.81 Å and all at 3.85 Å)", "energy_meV_per_magnetic_atom": 27}, {"order": "spins opposed in none of the Fe2–Fe3 pairs at 3.80 Å, none of the Fe4–Fe5 pairs at 3.80 Å, none of the Fe1–Mn pairs at 3.81 Å and all at 3.85 Å", "energy_meV_per_magnetic_atom": 33}, {"order": "spins opposed in all of the Fe2–Fe3 pairs at 3.80 Å, all of the Fe4–Fe5 pairs at 3.80 Å, all of the Fe1–Mn pairs at 3.81 Å and all at 3.85 Å", "energy_meV_per_magnetic_atom": 345}]}, "ground_state": {"method": "r²SCAN+U", "program": "dft", "energy_above_hull_meV_per_atom": 19}, "notes_on_the_results": {"notes": ["By their coarse meshes of k-points, the list's energies can be several meV off.", "The pairs that O bridges at over 140° are Fe–O–Fe at 3.80 to 3.85 Å (179 to 180°); and Fe–O–Mn at 3.81 to 3.85 Å (178 to 180°).", "This is the lowest state found from 49 collinear starts. The list's distances and energies, per Mn or Fe atom, are from rougher runs with fewer k-points, on the structure relaxed from parallel spins. With the two compared states relaxed and with the full k-points, the best other state lies 23 meV per Mn or Fe atom higher. The list leaves out further states, from +38 up.", "The electrons with a U may settle in several states, and this is the lowest that a search found in this cell.", "It is a half-metal, with its gap in the minority spin. The polarisation's average reaches an edge of that gap, so the polarisation isn't a half-metal's 100% in the other spin, and the crystal may only be near one.", "The crystal comes out as a metal with its U, which suits insulators: a U favours moments, and an order of charges or orbitals that would open a gap can be missed."]}}